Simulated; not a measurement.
{"formula": "AcZnSbO5", "space_group": "C2/c", "property": "effective masses", "method": {"name": "r²SCAN without spin–orbit coupling or phonons, as the bare bands' conductivity masses, averaged over each edge's carriers at 300 K", "program": "The DFT code and BoltzTraP2 26.3.1", "known_error": "In our tests against HSE06 with spin–orbit coupling, r²SCAN's mean masses were 8% off for the electrons of 12 semiconductors and 13% off for the holes of nine, which were mostly too light."}, "notes": ["A carrier's mass is the harmonic mean over directions.", "The distance to the next band is the least at one k-point, among the states within 0.1 eV of the edge.", "The remaining notes are on the crystal's structure and ground state.", "The gap in r²SCAN is typically 20 to 30% too narrow, by our tests."], "structure": {"cell": {"a": 6.713, "b": 9.56, "c": 7.382, "beta": 110.17}, "sites": [["Zn", "4e", 0, 0.3134, 0.25], ["Ac", "4e", 0, 0.6614, 0.25], ["Sb", "4a", 0, 0, 0], ["O", "4e", 0, 0.9296, 0.25], ["O", "8f", 0.0986, 0.1932, 0.0875], ["O", "8f", 0.1959, 0.4445, 0.4344]], "relaxed_in": "r²SCAN", "starting_structure": "a calculated one from the Alexandria database"}, "values": {"electron_mass_mₑ": 0.33, "electron_masses_by_direction_mₑ": {"at 7° from c": 0.35, "across that direction": 0.32}, "electron_density_of_states_mass_mₑ": 0.32, "effective_density_of_conduction_states_at_300_K_per_cm3": 4.6e+18, "conduction_bottom_at": "Γ", "distance_to_the_next_conduction_band_eV": 2.68, "hole_mass_mₑ": 2.4, "hole_masses_by_direction_mₑ": {"at 2° from [101]": 1.8, "along b": 2.2, "at 7° from [10−1]": 4.4}, "hole_density_of_states_mass_mₑ": 6.1, "effective_density_of_valence_states_at_300_K_per_cm3": 3.7e+20, "valence_top_at": "Γ", "distance_to_the_next_valence_band_eV": 0.03}, "ground_state": {"method": "r²SCAN", "program": "dft", "energy_above_hull_meV_per_atom": 6, "magnetic_order": "none"}, "run_times": {"this_property": ["r²SCAN single point with band energies, 5 runs (16 atoms, 45 k-points): from 14 s (bands at 72 k-points) to 51 s (bands at 320 k-points) on 16 vCPUs (Intel Xeon), summing to 3.0 min.", "r²SCAN single point with band energies (16 atoms, 45 k-points, bands at 26 k-points): 32 s on 4 vCPUs (Intel Xeon).", "BoltzTraP2, band interpolation and Boltzmann transport (16 atoms, 7 bands, 625 irreducible k-points): 26 s on 4 vCPUs (AMD EPYC).", "Together these used 52 vCPU-minutes."]}}